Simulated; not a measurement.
{"formula": "Ba3Pd2Ag", "space_group": "R-3c", "property": "plasma frequency and Fermi velocity", "method": {"name": "r²SCAN", "program": "The DFT code and BoltzTraP2 26.3.1", "known_error": "In our tests on 28 metals, its plasma frequencies missed the measured ones by 13% in the median and were mostly too high, most of all in the magnets Fe and FeSn, at 1.7 and 2.6 times the measured."}, "notes": ["BoltzTraP2 interpolated the bands from 1089 irreducible k-points. The sums over the Fermi surface are at 300 K, without spin–orbit coupling. The plasma frequency is Drude's, unscreened. All electrons are taken to have one mean free path λ, which isn't calculated. Correlations that make electrons heavier are left out."], "structure": {"cell": {"a": 9.119, "c": 16.433}, "sites": [["Ba", "18e", 0.3213, 0, 0.25], ["Pd", "12c", 0, 0, 0.1662], ["Ag", "6b", 0, 0, 0]], "relaxed_in": "r²SCAN", "starting_structure": "a calculated one from the Alexandria database"}, "values": {"plasma_frequency_eV": 3.18, "rms_fermi_velocity_1e5_m_per_s": 4.63, "resistivity_times_mean_free_path_1e-16_ohm_m2": 24.3, "lowest_plasma_frequency_eV": 2.18, "highest_plasma_frequency_eV": 4.56, "resistivity_times_mean_free_path_along_best_axis_1e-16_ohm_m2": 12.4, "resistivity_times_mean_free_path_along_worst_axis_1e-16_ohm_m2": 47.1}, "ground_state": {"method": "r²SCAN", "program": "dft", "energy_above_hull_meV_per_atom": 27, "magnetic_order": "none"}, "notes_on_the_results": {"notes": ["The plasma frequency is 2.18 eV in the ab plane and 4.56 along c, with a root mean square of 3.18. On their own k-mesh, these sums have 0.59 states per eV and atom at the Fermi level.", "The resistivity times λ is 47.1 × 10⁻¹⁶ Ω m² in the ab plane and 12.4 along c, with a harmonic mean of 24.3."]}, "run_times": {"this_property": ["r²SCAN single point with band energies, 10 runs (12 atoms, 175 k-points): from 8 s (bands at 26 k-points) to 2.0 min (bands at 544 k-points) on 16 vCPUs, summing to 6.2 min.", "BoltzTraP2, band interpolation and Boltzmann transport, 5 runs (12 atoms, 8 bands): from 2 s (26 irreducible k-points) to 8 s (1,089 irreducible k-points) on 4 vCPUs (Intel Xeon), summing to 19 s.", "Together these used 1.7 vCPU-hours."]}}